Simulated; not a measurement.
{"formula": "Rb2K2IrO4", "space_group": "C2/m", "property": "effective masses", "method": {"name": "r²SCAN without spin–orbit coupling or phonons, as the bare bands' conductivity masses, averaged over each edge's carriers at 300 K", "program": "The DFT code and BoltzTraP2 26.3.1"}, "notes": ["A carrier's mass is the harmonic mean over directions.", "The distance to the next band is the least at one k-point, among the states within 0.1 eV of the edge.", "Spin–orbit coupling on its heavy atoms can change the masses markedly.", "The moments are held in their order, which a real crystal may have lost at 300 K. Another order, even of nearly the same energy, can halve or double a heavy mass.", "Values are capped at 50 mₑ. A heavier mass is only rough, and the interpolation's noise can make it far too light.", "The remaining notes are on the crystal's structure and ground state.", "With spin–orbit coupling a gap in r²SCAN is usually too narrow, so it needn't be nearer the real one than the gap without.", "The magnetic orders were compared without spin–orbit coupling, which is strong on Ir, and can change which is lowest.", "r²SCAN can choose the wrong magnetic order, or give one to a crystal that really has none."], "caution": "Some of these results are doubtful; see the notes after them.", "values": {"electron_mass_mₑ": 15, "electron_masses_by_direction_mₑ": {"along b": 7.0, "at 22° from [101]": 24, "at 5° from [10−1]": "over 50"}, "electron_density_of_states_mass_mₑ": 14, "effective_density_of_conduction_states_at_300_K_per_cm3": 1.3e+21, "distance_to_the_next_conduction_band_of_its_spin_eV": 0.01, "hole_mass_mₑ": 19, "hole_masses_by_direction_mₑ": {"along b": 6.6, "at 26° from the normal to the ab plane": "over 50", "along [10−1]": "over 50"}, "hole_density_of_states_mass_mₑ": 17, "effective_density_of_valence_states_at_300_K_per_cm3": 1.7e+21, "distance_to_the_next_valence_band_of_its_spin_eV": 0.47}, "structure": {"cell": {"a": 9.67, "b": 6.435, "c": 6.057, "beta": 107.53}, "sites": [["Rb", "4i", 0.3834, 0, 0.1631], ["K", "4i", 0.195, 0, 0.5914], ["Ir", "2a", 0, 0, 0], ["O", "8j", 0.1124, 0.2098, 0.1994]], "relaxed_in": "r²SCAN", "starting_structure": "a calculated one, made by putting other elements into a structure from the Materials Project or the Crystallography Open Database and relaxing it with the learned potential PET-OMat"}, "ground_state": {"method": "r²SCAN", "program": "dft", "energy_above_hull_meV_per_atom": 0, "magnetic_order": "antiferromagnetic"}, "notes_on_the_results": {"notes": ["Electrons: 6.99 mₑ along b, 24.4 at 22° from [101] and 100 at 5° from [10−1], with a harmonic mean of 15.5. Their density-of-states mass, with all bands and valleys, is 13.7 mₑ. At the edge's own wavevector, the next band of its spin lies 0.06 eV higher. Among the states within 0.1 eV of the edge, that vertical distance falls to about 0.01 eV.", "Holes: 6.61 mₑ along b, 120 at 26° from the normal to the ab plane and 630 along [10−1], with a harmonic mean of 18.6. Their density-of-states mass, with all bands and valleys, is 16.8 mₑ. At the edge's own wavevector, the next band of its spin lies 0.65 eV lower. Among the states within 0.1 eV of the edge, that vertical distance falls to about 0.47 eV.", "The gap of these bands, 1.05 eV, is well under HSE06's, 2.37, so their edges may be other states than the real ones, or have other shapes.", "The magnetic cell is twice as large as the crystal's primitive cell. That folds the bands, so the next band can be the same one, brought from another wavevector.", "The remaining notes are on the crystal's structure and ground state.", "Without a U, the gap in r²SCAN of a compound with moments on an open d shell can be several times too narrow."], "on_the_method": {"known_error": "We have no test on magnets or on bands as narrow as its electrons' and holes', whose masses depend strongly on the functional, and whose real carriers often hop as small polarons."}}, "run_times": {"this_property": ["r²SCAN single point with band energies, 5 runs (18 atoms, 120 k-points, spin-polarised): from 10 s (bands at 1 k-point) to 68 s (bands at 320 k-points) on 16 vCPUs (AMD EPYC), summing to 2.9 min.", "BoltzTraP2, band interpolation and Boltzmann transport (18 atoms, 8 bands, 142 irreducible k-points): 4 s on 4 vCPUs (Intel Xeon).", "Together these used 47 vCPU-minutes."]}}